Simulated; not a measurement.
{"series": "Exchange of iPr-amd in Fe(iPr-amd)2 with a co-reactant, in the gas", "what_changes": "the co-reactant", "about": "These values are gathered from the members' own records, and the series may have further members that aren't given here. A pair of members is compared in the methods that have both. The methods disagree on it if two put it in opposite orders, each by more than any stated margin, and it's otherwise too close to tell if one is within that margin. Signs are counted likewise. A percentage is null where the mean size is within the margin. Agreement between methods doesn't show that they're right.", "quantities": [{"quantity": "the reaction's enthalpy at 298 K, in kJ/mol", "methods_and_checks": ["Single points, in Gaussian bases, on PBE0-D3(BJ) structures, with shared vibrational and spin–orbit terms. CCSD(T) is in a triple-zeta basis, with MP2's correction to quadruple zeta. A member may never have been made. The check that follows covers only the members that are marked as within it. On 30 measured exchange enthalpies (nearly all the mean, per ligand, of replacing all of a centre's halides, methyls or hydrides with HF or water), ωB97M-V is off by a mean of 5 kJ/mol (11%), and passes the marks that were set beforehand."], "members": [{"member": "HF, which leaves F on the centre and gives H–iPr-amd", "ωB97M-V": -6.9, "PBE0-D3(BJ)": -4.9, "r²SCAN-D4": -10.0, "ωB97M(2)": 2.4}, {"member": "NH3, which leaves NH2 on the centre and gives H–iPr-amd", "ωB97M-V": 87.5, "PBE0-D3(BJ)": 85.9, "r²SCAN-D4": 84.1, "ωB97M(2)": 93.1}, {"member": "H2O, which leaves OH on the centre and gives H–iPr-amd", "ωB97M-V": 45.6, "PBE0-D3(BJ)": 46.2, "r²SCAN-D4": 41.0, "ωB97M(2)": 51.6}], "agreement": {"margin": 4.0, "all methods": {"on_each_member's_sign": {"agree": 2, "disagree": 0, "too_close_to_tell": 1}, "on_each_pair's_order": {"agree": 3, "disagree": 0}}, "PBE0-D3(BJ) against ωB97M-V": {"on_each_member's_sign": {"agree": 3, "disagree": 0}, "on_each_pair's_order": {"agree": 3, "disagree": 0}, "mean_difference": 0.333, "mean_absolute_difference_as_percent_of_the_mean_size": 3.0, "mean_absolute_difference_in_changes_between_members_as_percent_of_their_mean_size": 3.8}, "r²SCAN-D4 against ωB97M-V": {"on_each_member's_sign": {"agree": 3, "disagree": 0}, "on_each_pair's_order": {"agree": 3, "disagree": 0}, "mean_difference": -3.7, "mean_absolute_difference_as_percent_of_the_mean_size": 7.9, "mean_absolute_difference_in_changes_between_members_as_percent_of_their_mean_size": 1.6}, "ωB97M(2) against ωB97M-V": {"on_each_member's_sign": {"agree": 2, "disagree": 0, "too_close_to_tell": 1}, "on_each_pair's_order": {"agree": 3, "disagree": 0}, "mean_difference": 6.97, "mean_absolute_difference_as_percent_of_the_mean_size": 14.9, "mean_absolute_difference_in_changes_between_members_as_percent_of_their_mean_size": 3.9}}}]}